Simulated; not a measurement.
{"formula": "Sr3Ga3Ge2NbO14", "space_group": "P321", "property": "piezoelectric response", "method": {"name": "r²SCAN, from the Berry phases and stresses of strained cells, the Born charges and the vibrations at Γ, at 0 K", "program": "dft", "known_error": "In our tests of r²SCAN on three crystals like wurtzite, d₃₃ was 2 to 20% from the measured one, and a soft crystal's coefficients, or those whose electrons' and atoms' parts largely cancel, can be much further off."}, "notes": ["The coefficients are the independent ones of one domain, in Voigt's notation, with x along a and y in the plane of a and b. e is for a held strain, and d for a free crystal.", "The remaining notes are on the crystal's structure and ground state.", "In a wide-gap oxide of Ti, V, Nb, Ta, Mo or W, the gap in r²SCAN is typically 0 to 15% below the measured edge of absorption, by our tests."], "values": {"largest_longitudinal_e_C_per_m2": 0.36, "largest_longitudinal_d_pC_per_N": 4.5, "largest_shear_d_pC_per_N": 9.1, "size_of_hydrostatic_d_pC_per_N": 0.0, "largest_longitudinal_g_mV_m_per_N": 41.5, "largest_thickness_coupling_k2_percent": 0.8, "largest_shear_thickness_coupling_k2_percent": 3.0, "largest_clamped_film_e31f_C_per_m2": 0.53, "largest_harvesting_figure_GPa": 2.6, "e_C_per_m2": {"e11": -0.36, "e14": 0.01}, "d_pC_per_N": {"d11": -4.5, "d14": -0.9}, "elastic_constants_GPa": {"C11": 149, "C12": 67.1, "C13": 72.7, "C33": 195, "C44": 51.2, "C14": -6.0}}, "structure": {"cell": {"a": 8.39, "c": 5.12}, "sites": [["Sr", "3e", 0.4246, 0, 0], ["Ga", "3f", 0.7519, 0, 0.5], ["Ge", "2d", "1/3", "2/3", 0.4686], ["Nb", "1a", 0, 0, 0], ["O", "2d", "1/3", "2/3", 0.8034], ["O", "6g", 0.0897, 0.2183, 0.7666], ["O", "6g", 0.1586, 0.695, 0.3201]], "relaxed_in": "r²SCAN", "starting_structure": "a calculated one from the Materials Cloud three-dimensional crystals database, as copied in the data set Massive Atomic Diversity"}, "ground_state": {"method": "r²SCAN", "program": "dft", "energy_above_hull_meV_per_atom": 0, "magnetic_order": "none"}, "notes_on_the_results": {"notes": ["The longitudinal e is largest in size along a, at −0.36 C/m². Of that, +0.09 comes from the electrons with the atoms held, and −0.45 from the atoms' shifts.", "A plate's most nearly longitudinal thickness vibration has a coupling k² of up to 0.8%, with the plate's normal along a. Along it, the static permittivity with the cell held is 11.9, and the stiffness against stretching is 149 GPa. A shear thickness vibration's k² is up to 3.0%, with the normal along (x, y, z) = (0.00, 1.00, 0.04).", "In a film that its substrate holds in the plane, the transverse coefficient e₃₁,f, which is the charge on its faces for a stretch in the plane, is up to 0.53 C/m² in size, with the film's normal along a. The harvesting figure e₃₁,f²/ε is up to 2.6 GPa, with the normal along a, where the film's relative permittivity is 12.0.", "In size, the largest longitudinal d is 4.5 pC/N, along a. The largest voltage coefficient g of a plate with electrodes on its faces, which is d over the free crystal's permittivity, both along its normal, is 41.5 mV m/N, along a. The largest shear coefficient of any cut is 9.1 pC/N in size, with the field along (x, y, z) = (0.00, 1.00, 0.05), and the shear in a plane that contains the field. The crystal isn't polar, so an equal pressure on all sides gives no polarisation."]}, "run_times": {"this_property": ["r²SCAN DFPT Γ-point phonons, permittivity and Born charges with their ground state (23 atoms, 36 k-points, 6×6×6 k-mesh for the field's response in a reduced basis): 9.9 min on 16 vCPUs (Intel Xeon).", "r²SCAN single point with Berry-phase polarisation, 5 runs (23 atoms, 45 k-points): 64 to 97 s each on 4 vCPUs (AMD EPYC), summing to 6.2 min.", "Together these used 3.1 vCPU-hours."]}}